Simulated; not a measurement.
{"formula": "Y3IrSi3", "space_group": "C2/m", "property": "optical response and colour of a metal", "method": {"name": "r²SCAN", "program": "dft", "known_error": "In our tests on 21 metals, its reflectance near 633 nm missed the measured one by 4 percentage points in the median, but by 19 to 28 in copper, TiN and AuAl₂, and in an earlier test by 38 in VN."}, "notes": ["The spectrum is that of independent particles, without local fields or spin–orbit coupling. The free electrons' damping isn't calculated, but taken as 0.1 eV. The transitions between bands are smeared by 0.1 eV, and their lifetimes, which would smooth peaks and dips, are left out.", "A reflectance is a flat surface's at normal incidence, and the colour is that of its mirror reflection in daylight. They and ε are means over polarisations. The film is free-standing and has that mean ε, and the sunlight is AM1.5G. The sphere is far smaller than the wavelength, and a value for a range is a mean over photon energy. The dip is the lowest clear local minimum from 390 to 750 nm, and its place is only rough.", "The lowest plasmon is taken as the first energy at which ε₁ rises through zero with an ε₂ under 2, or under 5 if that zero is sharp. The strongest peak of energy loss can lie far higher. Over 8 eV ε₁ often grazes zero, so the plasmon can be many eV wide, and another zero could have counted. Its energy hasn't been tested against measurement."], "values": {"unscreened_plasma_energy_of_free_electrons_eV": 2.17, "least_unscreened_plasma_energy_over_polarisations_eV": 1.95, "polarisation_of_plasmon_and_onset": "in the direction in which the crystal conducts best", "lowest_plasmon_eV": 16.18, "interband_onset_eV": null, "reflectance_percent": {"450 nm": 42, "550 nm": 42, "633 nm": 39, "650 nm": 40}, "permittivity_at_633_nm": {"ε1": 6.9, "ε2": 12}, "dip_in_reflectance": {"wavelength_nm": 630, "reflectance_percent": 39}, "interband_ε2": {"0.5 eV": 56, "0.75 eV": 32, "1 eV": 23, "1.25 eV": 19, "1.5 eV": 15, "2 eV": 12, "3 eV": 14, "5 eV": 9.1}, "colour_CIELAB": {"L*": 70, "a*": -1, "b*": -1, "C*": 1}, "sunlight_absorbed_by_an_opaque_piece_percent": 53, "daylight_through_a_10_nm_film_percent": 33, "width_of_hyperbolic_range_eV": 0.0, "absorption_of_a_small_sphere_in_water_um2_per_um3": {"400 to 700 nm": 13, "700 to 1350 nm": 7.3}, "mean_interband_ε2_from_800_to_2500_nm": 27}, "structure": {"cell": {"a": 10.598, "b": 4.226, "c": 13.539, "beta": 111.13}, "sites": [["Y", "4i", 0.0192, 0, 0.3745], ["Y", "4i", 0.1016, 0, 0.9208], ["Y", "4i", 0.2427, 0, 0.2276], ["Ir", "4i", 0.253, 0, 0.5841], ["Si", "4i", 0.3664, 0, 0.4561], ["Si", "4i", 0.3861, 0, 0.9248], ["Si", "4i", 0.4509, 0, 0.7611]], "relaxed_in": "r²SCAN", "starting_structure": "a calculated one from the Alexandria database"}, "ground_state": {"method": "r²SCAN", "program": "dft", "energy_above_hull_meV_per_atom": 0, "magnetic_order": "none"}, "notes_on_the_results": {"notes": ["The free electrons' plasma energy is 2.17 eV (2.4 at 31° from c, 2.1 at 52° from a and 2.0 along b). The plasmon is given for light polarised in the direction in which the crystal conducts best. That polarisation's ε₁ first rises through zero at 0.34 eV, but with an ε₂ of 66 that is too damped to count as a plasmon. The lowest zero that is sharp, or has little loss, is the plasmon at 16.18 eV.", "For light polarised in the direction in which the crystal conducts best, the ε₂ of the transitions between bands is already over 1 at 0.3 eV, the lowest energy that is looked at, so no onset is given. A clear window, in which it stays under 1 just above the plasmon, is looked for only where the plasmon lies under 5 eV.", "At 633 nm, depending on the polarisation, the reflectance runs from 36 to 42%, a contrast of 6 points.", "The absorption of a small sphere of it in water has no strong, clear peak between 0.5 and 5 eV, but rises to 50 μm² per μm³ by 5 eV. The sphere's plasmon needs ε₁ near −3.5 and a small ε₂.", "From 4.20 eV to 6.17 eV, ε₁ is negative for one polarisation and positive for another, and that is the widest of several such stretches. But to count as hyperbolic it has to be larger in size than ε₂ in both, and no such range is 0.05 eV wide. Within that stretch it comes nearest at 4.66 eV, where ε is −1.4 + 9.3i nearly perpendicular to the ab plane and 1.4 + 9.5i at 8° from a."]}, "run_times": {"this_property": ["r²SCAN single point with independent-particle optics (14 atoms, 240 k-points, 120-point k-mesh for the optics, 184 bands, k·p interpolation between the k-points): 49 s on 16 vCPUs (AMD EPYC)."]}}